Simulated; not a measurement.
{"formula": "RaCaGdBiO6", "space_group": "C2/c", "property": "relaxed structure and formation energy", "method": {"name": "r²SCAN", "program": "dft", "known_error": "On oxides and halides in our tests, it missed measured formation enthalpies by 0.07 eV per atom and volumes by 1% on average."}, "notes": ["DFT took every step of the relaxation. No distortion of lower symmetry was looked for, except any that an order of spins or orbitals brings, so the crystal may be unstable against one.", "The values with spin–orbit coupling rest on a further run, with no atom moved and the spins started along c. All the others leave it out. In our tests on four compounds of Pb, formation energies lay 0.12 eV per atom below measured enthalpies on average without the coupling, and 0.03 below with it.", "The hull is built from a list of measured and predicted phases of these elements, in the same method. Most of those were relaxed by a learned potential and then loosely by DFT, which in a few left the potential's cell as it was.", "Without spin–orbit coupling, which lowers free atoms of Tl, Pb, Bi and Po, the cohesive energy is too high.", "A label such as O1 counts that element's sites, in the structure's order.", "Nearly all the compounds of Ra from which the hull is built are copies of like elements' compounds, so a missing competing phase is likelier than usual.", "Radium has no stable isotope, so this crystal is radioactive.", "The gap in r²SCAN is typically 20 to 30% too narrow, by our tests.", "r²SCAN can choose the wrong magnetic order, or give one to a crystal that really has none."], "caution": "Some of these results are doubtful; see the notes after them.", "values": {"formation_energy_eV_per_atom": -2.538, "energy_above_hull_meV_per_atom": 64, "cohesive_energy_eV_per_atom": 5.23, "band_gap_eV": 2.33, "gap_is_direct": false, "least_direct_gap_eV": 2.58, "density_g_per_cm3": 7.76, "volume_Å3_per_atom": 15.58, "magnetic_order": "antiferromagnetic", "kind_of_order_is_decided_in_this_method": false, "net_moment_μB_per_formula_unit": 0.0, "formation_energy_with_spin_orbit_eV_per_atom": -2.491, "band_gap_with_spin_orbit_eV": 2.31, "dimensions_of_bonding": 3, "is_polar": false, "nearest_neighbours_Å": {"Bi–O": 2.08, "Gd–O": 2.23, "Ca–O": 2.4, "Ra–O": 2.78}, "neighbours": {"Ra": "10 O at 2.78 to 3.19 Å [2 more O at 3.77 Å]", "Ca": "6 O (2 at 2.40, 2 at 2.46 and 2 at 3.06 Å) [4 more O at 3.29 to 3.30 Å]", "Gd": "6 O (2 at 2.23, 2 at 2.30 and 2 at 2.33 Å) [GdO₆ octahedron, angles 86 to 94°]", "Bi": "6 O (2 at 2.08, 2 at 2.13 and 2 at 2.14 Å) [BiO₆ octahedron, angles 87 to 93°]", "O1": "1 Bi at 2.14 Å, 1 Gd at 2.33 Å, 2 Ca at 2.46 and 3.06 Å and 1 Ra at 2.97 Å", "O2": "1 Bi at 2.13 Å, 1 Gd at 2.30 Å, 1 Ca at 2.40 Å and 2 Ra at 2.94 and 3.19 Å", "O3": "1 Bi at 2.08 Å, 1 Gd at 2.23 Å and 2 Ra at 2.78 and 2.80 Å"}, "shortest_distances_of_other_pairs_Å": {"Ca–Bi": 3.62, "Ca–Gd": 3.62, "Ra–Gd": 3.64, "Ra–Bi": 3.64}, "lowest_mixture_of_other_formulas": [{"formula": "Ra2GdBiO6", "space_group": "R-3", "share_of_atoms": 0.5, "formation_energy_eV_per_atom": -2.577, "structure_is_by_analogy": true}, {"formula": "Ca4Bi2O9", "space_group": "P2_1/c", "share_of_atoms": 0.25, "formation_energy_eV_per_atom": -2.258, "structure_is_by_analogy": true}, {"formula": "Gd3BiO7", "space_group": "P-1", "share_of_atoms": 0.183, "formation_energy_eV_per_atom": -2.914, "structure_is_by_analogy": true}, {"formula": "CaO", "space_group": "Fm-3m", "share_of_atoms": 0.067, "formation_energy_eV_per_atom": -3.219, "structure_is_from": "the Materials Project"}], "energy_above_that_mixture_meV_per_atom": 64}, "structure": {"cell": {"a": 8.531, "b": 8.494, "c": 8.603, "beta": 90.05}, "sites": [["Ra", "4e", 0, 0.5125, 0.25], ["Ca", "4e", 0, 0.0167, 0.25], ["Gd", "4c", 0.25, 0.25, 0], ["Bi", "4d", 0.25, 0.25, 0.5], ["O", "8f", 0.0116, 0.1972, 0.5575], ["O", "8f", 0.1915, 0.2242, 0.2602], ["O", "8f", 0.2077, 0.4912, 0.4979]], "relaxed_in": "r²SCAN", "before_relaxation": {"source": "a guess, made by putting other elements into another crystal's structure, with its cell estimated from like compounds, by learned potentials and a fit to DFT's volumes", "space_group": "P-1", "cell": {"a": 6.008, "b": 6.081, "c": 8.611, "alpha": 90.13, "beta": 90.27, "gamma": 90.06}, "sites": [["Ra", "2i", 0.0066, 0.5301, 0.75], ["Ca", "2i", 0.497, 0.0361, 0.7508], ["Gd", "1a", 0, 0, 0], ["Gd", "1h", 0.5, 0.5, 0.5], ["Bi", "1b", 0, 0, 0.5], ["Bi", "1e", 0.5, 0.5, 0], ["O", "2i", 0.1049, 0.9946, 0.2604], ["O", "2i", 0.1975, 0.2842, 0.5314], ["O", "2i", 0.21, 0.3049, 0.9757], ["O", "2i", 0.2895, 0.8099, 0.5619], ["O", "2i", 0.3174, 0.7946, 0.9415], ["O", "2i", 0.438, 0.5676, 0.2405]]}}, "notes_on_the_results": {"notes": ["The lowest orders that were compared lie within 1 meV per magnetic atom of each other, so in this method the crystal would order only below about 10 K, if at all, unless other pairs of spins couple more strongly.", "The crystal's relaxation began in space group P-1 with 20 atoms in the primitive cell, and ended within 0.03 Å of the higher symmetry of space group C2/c.", "Through its 10 O, Ra shares faces with 2 Gd and 2 Bi, edges with 2 Ra, 2 Ca, 2 Gd and 2 Bi, and corners with 4 Ra and 4 Ca. Through its 6 O, Ca shares edges with 2 Ra, 2 Ca, 2 Gd and 2 Bi, and corners with 4 Ra, 2 Gd and 2 Bi. Through its 6 O, Gd shares faces with 2 Ra, edges with 2 Ra and 2 Ca, and corners with 2 Ca and 6 Bi. Through its 6 O, Bi shares faces with 2 Ra, edges with 2 Ra and 2 Ca, and corners with 2 Ca and 6 Gd.", "The formation energy is relative to bcc Ra, fcc Ca, ferromagnetic hcp Gd, rhombohedral Bi and O₂ molecules.", "Another structure of this formula, one built by analogy with a form of BaCaGdBiO₆, in space group P222, lies 10 meV per atom below the crystal. That structure has a formation energy of −2.548 eV per atom and 15.5 Å³ per atom, and is listed with 40 atoms in its primitive cell. On its own mesh of k-points, that structure's gap is 2.4 eV in r²SCAN (a full calculation may find another magnetic order, and a gap that differs by about 1 eV).", "The magnetic order is undecided, since the lowest states are too close to rank with confidence.", "The gap depends on the order: in r²SCAN and on the same k-points, another state, with a net moment of 7.0 μB per formula unit, has a gap that is 0.12 eV narrower.", "The band gap is indirect, from the zone-boundary point k = (0.5, 0.5, −0.5) to the zone-boundary point k = (1, 0, 0). The least direct gap lies at a point near k = (1, 0, −0.11). Here k is in the reciprocal axes of the conventional cell."]}, "run_times": {"relaxation_and_ground_state": ["r²SCAN single point, 13 runs (spin-polarised): from 18 s (20 atoms, 24 k-points, light settings) to 56 s (40 atoms, 12 k-points, light settings) on 16 vCPUs (Intel Xeon), summing to 6.2 min.", "r²SCAN relaxation, 6 runs (spin-polarised): from 82 s (20 atoms, 36 k-points, 5 steps) to 14 min (40 atoms, 3×3×3 k-mesh, 11 steps) on 16 vCPUs (Intel Xeon), summing to 33 min.", "r²SCAN single point with band energies, 4 runs (20 atoms, spin-polarised): from 33 s (24 k-points, bands at 13 k-points) to 2.5 min (108 k-points, bands at 130 k-points) on 16 vCPUs (Intel Xeon), summing to 6.7 min.", "r²SCAN+SOC single point with band energies (20 atoms, 24 k-points, bands at 13 k-points): 3.6 min on 16 vCPUs (Intel Xeon).", "Together these used 13 vCPU-hours."]}}